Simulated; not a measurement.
{"conductor": "Al2Sc (C15)", "space_group": "Fd-3m (227)", "shape": "a free-standing (111) film with both faces ending in Al that, as cut, lies 1.64 Å above the next layer, of Sc", "atoms_in_the_bare_cut's_repeat": "Al7Sc2", "nominal_thickness_nm_at_r²SCAN's_lattice": 0.65, "series": ["The (111) films of Al2Sc (C15) with both faces ending in Al that, as cut, lies 1.64 Å above the next layer, of Sc", "Conductors' bare films of about 0.7 nm in thickness"], "about": "The ballistic conductance counts the channels that are open along the current, with the atoms at rest. It's the most that this perfect periodic structure could pass, with ideal contacts, and isn't a resistivity: a real line conducts far less once it's longer than a mean free path, and roughness can scatter its surface's states most.", "method": "Plane-wave PAW DFT in VASP, in r²SCAN, PBEsol and RPBE, at 450 eV, with the datasets Al and Sc_sv, about 15 Å of vacuum and no dipole correction. The structure is r²SCAN's, and in PBEsol and RPBE it's scaled evenly to that method's own bulk volume, without being relaxed again. The self-consistent run, which gives the work function, has a Gaussian smearing of 0.06 eV, and k-points that span 60 Å or more. In its fixed potential we took the bands and their slopes at 373 k-points in r²SCAN, on a mesh that is 3 times as fine near the Fermi level. Our own script then continued each level linearly across its cell of that mesh, found the chemical potential at 300 K, and averaged the number of open channels over the electrons' energies. The bulk's values are calculated likewise, along the same direction. The nominal thickness is that of a layer that holds the conductor's atoms at the bulk's mean volume for an atom. The excess energy is at 0 K, over as much of the bulk crystal as its atoms make, with the rest as Al metal. That is a lower bound, as the conductor may form a richer compound before it can stand beside that element. 1 fΩ m² is 10⁻¹⁵ Ω m², and one quantum is 77.5 µS.", "structure_found_by": "It's a flat cut through the crystal. It keeps r²SCAN's bulk lattice along its plane, in the shortest repeat. PBEsol relaxed all its atoms, both as cut and from a shaken start with no symmetry. The shaken one ended no lower, to within 5 meV, so r²SCAN then relaxed the other. Longer repeats and other packings weren't searched, so it needn't be the lowest form, and a real film might reconstruct or break up. r²SCAN's relaxation has 0.1 eV of smearing, and k-points that span 40 Å or more. With those it also tried a start with parallel moments and one with mixed signs. No moment of 0.1 μB stayed that lowers the cell by 3 meV, so the final runs start with no spin.", "tests": "Our sums gave free electrons' exact conductance within 1% in one, two and three dimensions, but they can miscount at a node or a small gap, usually upwards, unless the mesh there is very fine. Several metals' bulk conductances are within about 1% of those that a second code, our DFT code, gave by another method, and CoSi's and CuAl2's within 3%. A finer mesh moved most tested bulks' by at most about 1%. In seven films, of Cu, Ru, Mo, NiAl, MoP, CoSi and NbAs, a cutoff of 600 eV, 5 Å more vacuum, denser k-points or a finer mesh for the bands moved r²SCAN's conductance by at most 1.1%, its excess energy by 0.4% and its work function by 0.03 eV (0.7%). ", "lab_check": "The conductance hasn't been checked against measurements. The work functions missed our check, on 24 clean faces of ten elements, in films of 1.5 nm or more, against Derry, Kern and Worth's recommended values (as arXiv:1902.07811 quotes them). On average r²SCAN's were 0.28 eV (5.9%) off, PBEsol's 0.20 eV (4.2%) and RPBE's 0.41 eV (8.7%), mostly too low, where our mark was 5%. Their changes between faces were 38 to 43% off, against a mark of 35%, though about 89% had the right sign.", "doubts": ["Some of these results are doubtful; see the notes after them."], "results": {"r²SCAN": {"ballistic_conductance_along": {"[10-1]": {"in_quanta_of_2e2_over_h_per_nm_of_width": 3.69, "per_area_of_the_cross_section_per_fOhm_m2": 0.437, "the_bulk's_per_fOhm_m2": 0.544, "over_the_bulk's": 0.803, "quanta_with_the_chemical_potential_shifted_by_eV": {"-0.2": 5.83, "-0.1": 5.8, "+0.1": 2.66, "+0.2": 2.83}, "conductivity_over_the_bulk's_if_all_states_had_one_lifetime": 0.688}, "[1-21]": {"in_quanta_of_2e2_over_h_per_nm_of_width": 3.57, "per_area_of_the_cross_section_per_fOhm_m2": 0.423, "the_bulk's_per_fOhm_m2": 0.547, "over_the_bulk's": 0.773, "quanta_with_the_chemical_potential_shifted_by_eV": {"-0.2": 5.59, "-0.1": 5.67, "+0.1": 2.55, "+0.2": 2.76}, "conductivity_over_the_bulk's_if_all_states_had_one_lifetime": 0.688}}, "density_of_states_at_the_chemical_potential_per_eV_and_atom_of_the_conductor": 0.521, "the_bulk's_density_of_states": 0.564, "work_function_eV": 4.5, "excess_energy_eV_per_atom": 0.331, "excess_energy_per_nominal_surface_J_m2": 0.97}, "PBEsol": {"lengths_scaled_by": 0.9965, "ballistic_conductance_along": {"[10-1]": {"in_quanta_of_2e2_over_h_per_nm_of_width": 3.81, "per_area_of_the_cross_section_per_fOhm_m2": 0.452, "the_bulk's_per_fOhm_m2": 0.545, "over_the_bulk's": 0.831, "quanta_with_the_chemical_potential_shifted_by_eV": {"-0.2": 5.54, "-0.1": 6.02, "+0.1": 2.82, "+0.2": 2.73}, "conductivity_over_the_bulk's_if_all_states_had_one_lifetime": 0.704}, "[1-21]": {"in_quanta_of_2e2_over_h_per_nm_of_width": 3.7, "per_area_of_the_cross_section_per_fOhm_m2": 0.44, "the_bulk's_per_fOhm_m2": 0.547, "over_the_bulk's": 0.804, "quanta_with_the_chemical_potential_shifted_by_eV": {"-0.2": 5.31, "-0.1": 5.9, "+0.1": 2.71, "+0.2": 2.64}, "conductivity_over_the_bulk's_if_all_states_had_one_lifetime": 0.704}}, "density_of_states_at_the_chemical_potential_per_eV_and_atom_of_the_conductor": 0.59, "the_bulk's_density_of_states": 0.627, "work_function_eV": 4.46, "excess_energy_eV_per_atom": 0.361, "excess_energy_per_nominal_surface_J_m2": 1.06}, "RPBE": {"lengths_scaled_by": 1.0119, "ballistic_conductance_along": {"[10-1]": {"in_quanta_of_2e2_over_h_per_nm_of_width": 3.77, "per_area_of_the_cross_section_per_fOhm_m2": 0.441, "the_bulk's_per_fOhm_m2": 0.533, "over_the_bulk's": 0.828, "quanta_with_the_chemical_potential_shifted_by_eV": {"-0.2": 5.47, "-0.1": 5.98, "+0.1": 2.64, "+0.2": 2.66}, "conductivity_over_the_bulk's_if_all_states_had_one_lifetime": 0.705}, "[1-21]": {"in_quanta_of_2e2_over_h_per_nm_of_width": 3.66, "per_area_of_the_cross_section_per_fOhm_m2": 0.428, "the_bulk's_per_fOhm_m2": 0.536, "over_the_bulk's": 0.798, "quanta_with_the_chemical_potential_shifted_by_eV": {"-0.2": 5.24, "-0.1": 5.85, "+0.1": 2.54, "+0.2": 2.59}, "conductivity_over_the_bulk's_if_all_states_had_one_lifetime": 0.705}}, "density_of_states_at_the_chemical_potential_per_eV_and_atom_of_the_conductor": 0.591, "the_bulk's_density_of_states": 0.631, "work_function_eV": 4.33, "excess_energy_eV_per_atom": 0.286, "excess_energy_per_nominal_surface_J_m2": 0.81}}, "agreement_on_the_conductance_per_area": {"[10-1]": {"range_across_methods_as_percent_of_their_mean": 3, "it_is": "below the bulk's in every method"}, "[1-21]": {"range_across_methods_as_percent_of_their_mean": 4, "it_is": "below the bulk's in every method"}}, "inside_the_film": {"about": "In r²SCAN. The shares of the conductance along [10-1] weigh each state by its projections on the atoms' spheres, which favour d orbitals.", "layers": 5, "spacings_of_the_top_layers_in_the_bulk_and_here_A": [[1.636, 1.432], [0.545, 0.726], [0.545, 0.726]], "percent_of_the_conductance_by_layer_from_the_top": [["Al3", 12.8], ["Sc", 36.9], ["Al", 0.6], ["Sc", 36.9], ["Al3", 12.8]]}, "structure_in_r²SCAN": {"repeat_A": [[5.3436, 0.0, 0.0], [2.6718, 4.6277, 0.0]], "currents'_directions": {"[10-1]": [1.0, 0.0, 0.0], "[1-21]": [0.0, -1.0, 0.0]}, "atoms_A": [["Al", 4.024, 2.323, 7.541], ["Al", 5.344, 4.609, 7.541], ["Al", 1.319, 2.323, 7.541], ["Sc", 2.672, 4.628, 8.974], ["Al", 2.672, 1.543, 9.7], ["Sc", 0.0, 3.085, 10.426], ["Al", 1.319, 0.762, 11.859], ["Al", 2.672, 3.104, 11.859], ["Al", -1.319, 0.762, 11.859]]}, "notes_on_the_results": {"doubts": ["In r²SCAN, PBEsol and RPBE the conductance changes by over half within 0.1 eV of the chemical potential, so a small error in the levels would move it much."]}, "run_times": ["r²SCAN relaxation of a bulk crystal, in VASP, 4 runs (1 to 6 atoms): 12 to 64 s each on 16 vCPUs (AMD EPYC, Intel Xeon).", "r²SCAN bands of a bulk crystal, in VASP (6 atoms): 195 s on 32 vCPUs (AMD EPYC).", "PBEsol relaxation of a bulk crystal, in VASP, 4 runs (1 to 6 atoms): 6 to 39 s each on 16 vCPUs (AMD EPYC, Intel Xeon).", "PBEsol bands of a bulk crystal, in VASP (6 atoms): 81 s on 32 vCPUs (AMD EPYC).", "RPBE relaxation of a bulk crystal, in VASP, 4 runs (1 to 6 atoms): 6 to 61 s each on 16 vCPUs (AMD EPYC, Intel Xeon).", "RPBE bands of a bulk crystal, in VASP (6 atoms): 93 s on 32 vCPUs (AMD EPYC).", "PBEsol relaxation of a film, in VASP, 2 runs (9 atoms): 68 to 265 s each on 16 vCPUs (AMD EPYC, Intel Xeon).", "r²SCAN relaxation of a film, in VASP (9 atoms): 170 s on 16 vCPUs (AMD EPYC).", "r²SCAN single point of a film, in VASP, 2 runs (9 atoms): 239 to 687 s each on 16 vCPUs (AMD EPYC, Intel Xeon).", "r²SCAN bands of a film, in VASP (9 atoms): 6,610 s on 16 vCPUs (AMD EPYC).", "r²SCAN single point of a bulk crystal, in VASP, 2 runs (1 to 6 atoms): 20 to 245 s each on 16 vCPUs (AMD EPYC, Intel Xeon).", "PBEsol bands of a film, in VASP (9 atoms): 888 s on 16 vCPUs (Intel Xeon).", "PBEsol single point of a bulk crystal, in VASP, 2 runs (1 to 6 atoms): 5 to 55 s each on 16 vCPUs (AMD EPYC, Intel Xeon).", "RPBE bands of a film, in VASP (9 atoms): 702 s on 16 vCPUs (AMD EPYC).", "RPBE single point of a bulk crystal, in VASP, 2 runs (1 to 6 atoms): 37 to 92 s each on 16 vCPUs (AMD EPYC)."]}